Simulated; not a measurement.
{"property": "capture of carriers at a defect's level", "host": "Hf₀.₅Zr₀.₅O₂ in hafnia's polar orthorhombic form, with Hf and Zr in alternate (001) planes", "formula": "HfZrO4", "space_group": "Pc", "defect": "Ga on a site of Hf next to an interstitial H", "symbol": "Ga_Hf–H_i", "level": "(0/-1)", "method": "Every value is calculated by DFT, and not measured, in our plane-wave PAW DFT code. Each is under its method's name: the screened hybrid HSE06; DD-r²SCAN, which is r²SCAN with a share of 1/ε∞ = 0.205 of unscreened exact exchange; the middle-range hybrid HISS; or plain r²SCAN, whose gap is too narrow. The cell has 144 sites, on r²SCAN's lattice, with one mean-value k-point and smooth cutoffs centred on 510 eV (HSE06 and HISS) and 540 eV (DD-r²SCAN and r²SCAN). Each charge's start came from a search of many sites, shapes and spins in r²SCAN and HSE06, on an earlier build. HSE06 relaxed those starts. To find two states that a downhill path joins, one charge's structure is then given the other charge and relaxed. Each method relaxed both states at those spins, and followed each along the line through the minima, with closed shells kept unpolarised. Lower electronic states were searched for at both minima's structures, and not at the other points. The points take a looser SCF tolerance than the default, which moved a test's energy by under 0.2 meV. Where the carrier leaves its orbital on the defect, the difference of the two curves is extended as a straight line. Levels have Kumagai and Oba's correction (Phys. Rev. B 89, 195205), and count from that method's own band edges. The ions beyond the cell are added, as a second vibration that a point charge displaces, to the relaxation energies, Huang–Rhys factors, light, barriers and cross-sections. Cross-sections follow Alkauskas, Yan and Van de Walle (Phys. Rev. B 90, 075202), on each method's anharmonic curves. All take HSE06's electron–phonon coupling with the bands within 26 meV of the edge, uncorrected for the cell's charge, and a point charge's Sommerfeld factor at HSE06's harmonic mean mass. That analysis is by our own code. There is no spin–orbit coupling, dispersion term, vibrational entropy or narrowing of the gap by vibrations.", "lab_check": {"result": "This kind missed most of the marks that were set before it was compared with measurements. Only its levels passed. The figures are HSE06's, mostly for Si, Ge and GaN, and no gate oxide or silicon nitride was checked.", "levels": "Passed in HSE06 and DD-r²SCAN, and missed in the other two. 55 of 57 were found, and missed by 0.13 eV on average (10% of the gap), and by up to 0.67. DD-r²SCAN's missed by 0.13, HISS's by 0.18 and r²SCAN's by 0.28. Differences within a host missed by 0.14 eV, which is 90% of their mean size, though those over 0.2 eV had the right sign in 93% of pairs. The only three in oxides (Ga₂O₃ and ZnO) were all about 0.4 eV too shallow (34 to 71% of their depth). HSE06's gaps of GaN and AlN are 8% too narrow, and the other hybrids' 5 to 16% too wide. Oxides' gaps may be further off.", "relaxation_energies": "Missed. 20 were too large by 0.17 eV on average (53% of the measured mean), as an offset and not a factor, and the other hybrids' were larger still. In GaN about 0.07 eV of that comes from how the measured ones are defined. Changes within a host were good to 28%, and those over 0.1 eV had the right sign in 96% of pairs. Ten phonon energies were 37% too low, largely as they leave out the ions beyond the cell.", "light": "Missed. All 16 energies were too low, by 0.45 eV on average (17%; DD-r²SCAN's missed by 12% and HISS's by 11%) and by up to 1.3 in ZnO, though changes over 0.2 eV within a host all had the right sign. Ten widths in GaN were within 11% on average, but their order was unreliable.", "cross_sections": "Missed badly. 30 of 44 got a value. The 16 that release under three times their relaxation energy were off by a median factor of 10, and by up to 10⁵. The other 14 were off by a median factor of about 6,000, and by up to 10¹⁰ or more, nearly all too low, as were all 7 at attractive centres.", "barriers": "Missed. The cross-sections' own had a value for only 11, which missed by 0.02 eV on average, or as much as their size. Of the 16 classical barriers on the curves, 8 were under 0.1 eV, and the rest were 0.12 to 2.3 eV. So a high barrier or a small cross-section here doesn't show that the real capture is slow."}, "known_error": "A random sample, of 69 levels of 25 defects, was repeated in HSE06 in a cell about twice as large, at one k-point. In gaps over 2 eV the levels moved by 0.3% of the gap on average, the relaxation energies by 1.5% of their mean and the barriers by 5% of theirs. In narrower gaps those were 1.3%, 7% and 27%, the last mostly in a few cases. Cross-sections typically moved under twofold, but at worst by over 10⁵ (in Ge). By the later, fuller set of those repeats, about one in nine distances between the minima, and one in seven Huang–Rhys factors, moved by 10% or more. Searching 26 crossings in all coordinates changed their barriers by about 20% of their mean, and lowered 5 by over 0.1 eV. In a small cell, VASP's HSE06 repeated 172 sums of the two relaxation energies to 0.3% of their mean in the wider gaps, and to 0.5% in the narrower. In one more it ended in another electronic state, and was 55% higher. A barrier that rests on an extended curve is rough. Searching 61 defects again, with three times the random moves, found a lower state at 7 of their 183 stable charges (4%).", "definitions": "Q is the mass-weighted distance along the straight line from the higher charge's minimum (x = 0) to the lower's (x = 1). A charge's relaxation energy is its energy at the other's structure above its own minimum. Its phonon energy is from the cell's curvature along Q about that minimum, and its Huang–Rhys factor counts the phonons in its relaxation. A barrier on the curves is the least classical energy at which the two states meet, with the carrier at its band's edge. Tunnelling or a crossing off the line can make a real activation energy far lower, and a repulsive centre's field adds to it. Marcus's is (released − λ)²/4λ, for the mean relaxation energy λ, where the two are within twofold. A capture is inverted if it releases more than the final charge's relaxation energy. Light's energies are vertical ones, between the level and that band's edge. They're given where they lie in the gap and both charges keep the carrier on the defect, and don't show that it glows. A width is at half height, for a Gaussian. It takes one vibration along the line for all those in the cell, and so is narrower than they would give wherever soft and stiff ones both take part. A cross-section is for direct capture by many phonons alone, into one final structure, and is the coefficient over √(3kT/m), with the density-of-states mass. It leaves out capture through excited or hydrogen-like states, other vibrations, Auger capture and light, so a real one can be far larger. The carrier is taken to be in its band, though many oxides trap holes by themselves. A host's atom between the sites, with an empty site beside it, has sometimes just swung aside by about 1 Å, with its bonds whole. A small v is a vacancy.", "notes_with_values_in_HSE06_unless_they_name_another_method": ["In this host HSE06 traps a hole with no defect, about 0.35 eV from its band's edge. So a defect binds one only by as much as its level is deeper than that.", "Some of these results are doubtful; see the notes after them."], "band_gap_eV": {"HSE06": 5.62, "DD-r²SCAN": 6.33, "HISS": 6.49, "r²SCAN": 4.47}, "level_above_valence_band_eV": {"HSE06": 5.49, "DD-r²SCAN": 5.9, "HISS": 6.22}, "distance_between_the_minima_u½Å": {"HSE06": 2.26, "DD-r²SCAN": 2.33, "HISS": 2.0}, "longest_move_of_an_atom_Å": {"HSE06": 0.2, "DD-r²SCAN": 0.21, "HISS": 0.18}, "part_of_each_relaxation_energy_from_ions_beyond_the_cell_eV": 0.29, "states": [{"charge": 0, "net_spin_μB": 0, "structure_in_HSE06": "One Ga lies 0.38 Å from a 7-fold site of Hf, with 6 O at 1.95 to 2.07 Å and 1 H at 2.21 Å. One H lies between the sites, with 1 O at 0.97 Å. Those two atoms are 2.21 Å apart.", "relaxation_energy_eV": {"HSE06": 1.03, "DD-r²SCAN": 1.11, "HISS": 1.09}, "phonon_energy_meV": {"HSE06": 35, "DD-r²SCAN": 36, "HISS": 41}, "Huang_Rhys_factor": {"HSE06": 25.0, "DD-r²SCAN": 27.0, "HISS": 23.0}}, {"charge": -1, "net_spin_μB": 1, "structure_in_HSE06": "One Ga lies 0.39 Å from a 7-fold site of Hf, with 6 O at 1.95 to 2.10 Å and 1 H at 2.20 Å. One H lies between the sites, with 1 O at 0.97 Å. Those two atoms are 2.20 Å apart.", "relaxation_is_a_rough_one_from_an_extended_curve_in": "HSE06, DD-r²SCAN and HISS", "relaxation_energy_eV": {"HSE06": 0.74, "DD-r²SCAN": 0.83, "HISS": 0.92}, "phonon_energy_meV": {"HSE06": 30, "DD-r²SCAN": 32, "HISS": 38}, "Huang_Rhys_factor": {"HSE06": 18.0, "DD-r²SCAN": 21.0, "HISS": 20.0}}], "electron_capture": {"reaction": "Ga_Hf–H_i(0) + e⁻ → Ga_Hf–H_i(-1)", "centre": "neutral", "energy_released_eV": {"HSE06": 0.13, "DD-r²SCAN": 0.43, "HISS": 0.28}, "barrier_rests_on_an_extended_curve_in": "HSE06, DD-r²SCAN and HISS", "barrier_on_the_curves_eV": {"DD-r²SCAN": 0.06}, "Marcus's_barrier_eV": {"HSE06": 0.16, "DD-r²SCAN": 0.08, "HISS": 0.13}, "absorbed_light_that_frees_the_carrier_eV": {"HSE06": 1.16, "DD-r²SCAN": 1.54, "HISS": 1.36}, "direct_multiphonon_cross_section_at_300_K_cm²": {"HSE06": 3.9e-16, "DD-r²SCAN": 1e-14, "HISS": 5.5e-16}, "its_range_among_the_hybrids_in_decades": 1.4, "in_HSE06": {"coupling_eV_per_u½Å": 0.066, "coupling_taken_at": "Ga_Hf–H_i(-1)", "Sommerfeld_factor_at_300_K": 1.0, "coefficient_at_300_K_cm³_per_s": 3.4e-09, "cross_section_cm²": {"150 K": 6.7e-17, "450 K": 9.8e-16}, "its_activation_energy_near_300_K_eV": 0.07}}, "hole_capture": {"reaction": "Ga_Hf–H_i(-1) + h⁺ → Ga_Hf–H_i(0)", "centre": "attractive", "energy_released_eV": {"HSE06": 5.49, "DD-r²SCAN": 5.9, "HISS": 6.22}, "barrier_on_the_curves_eV": {"HSE06": "over 2.5", "DD-r²SCAN": "over 2.5", "HISS": "over 2.5"}, "Marcus's_barrier_eV": {"HSE06": "over 2.5", "DD-r²SCAN": "over 2.5", "HISS": "over 2.5"}, "emitted_light_eV": {"HSE06": 4.45, "DD-r²SCAN": 4.8, "HISS": 5.13}, "its_width_at_0_K_eV": {"HSE06": 0.55, "DD-r²SCAN": 0.56, "HISS": 0.57}, "doubts_on_the_cross_section": "In HSE06 the capture releases over three times its relaxation energy, where one vibration gives far too little, and other routes usually take over. An attractive centre often captures much faster through its hydrogen-like states.", "direct_multiphonon_cross_section_at_300_K_cm²": {"HSE06": "under 1e-24", "DD-r²SCAN": "under 1e-24", "HISS": "under 1e-24"}, "in_HSE06": {"coupling_eV_per_u½Å": 0.0077, "coupling_taken_at": "Ga_Hf–H_i(-1)", "Sommerfeld_factor_at_300_K": 9.0}}, "agreement_between_methods": {"the_level_lies": {"in the gap's upper half": "HSE06, DD-r²SCAN and HISS"}, "the_lower_barrier_on_the_curves_is": {"the electron's": "HSE06, DD-r²SCAN and HISS"}, "the_electron's_capture_is": {"not inverted": "HSE06, DD-r²SCAN and HISS"}, "the_hole's_capture_is": {"inverted": "HSE06, DD-r²SCAN and HISS"}, "range_of_λ_among_the_hybrids_as_percent_of_its_mean": 13}, "atoms_in_HSE06": {"orbital_that_takes_the_carrier": "By Löwdin's projections at x = 0.5 and one k-point, which can make like atoms differ, it has 35% on Zr3 (mostly d), 17% on Zr2 (mostly d) and 7% on Hf3 (mostly d), and 58% on the half of the atoms that is furthest from the defect.", "bonds_and_near_distances_that_change_most_Å_from_0_to_-1": ["O10–Hf2 2.281 → 2.130", "Zr3–O13 2.288 → 2.419", "Zr3–O14 2.021 → 2.100", "Zr3–O11 2.113 → 2.176", "Zr3–O12 2.160 → 2.216", "O11–Hf4 2.283 → 2.229"], "columns": "atom | place at x = 0, in Å from the defect's middle | move to x = 1, in Å | moments at x = 0 and 1, in μB | Bader charges likewise", "nearest_atoms": ["Ga1 | 0.89 0.34 0.56 | 0.01 -0.01 0.01 | 0.00 0.00 | 2.04 2.04", "H1 | -0.89 -0.34 -0.56 | 0.03 0.02 -0.02 | 0.00 0.00 | 0.60 0.59", "O1 | -0.27 -1.06 -0.35 | 0.01 0.01 0.01 | 0.00 0.00 | -1.33 -1.33", "O2 | -1.16 1.43 -1.08 | 0.00 0.00 -0.01 | 0.00 0.00 | -1.35 -1.35", "O3 | 1.16 -0.67 2.20 | -0.01 0.00 0.02 | 0.00 0.00 | -1.35 -1.36", "O4 | 2.36 -0.67 -0.35 | 0.05 0.07 0.05 | 0.00 0.00 | -1.36 -1.36", "O5 | 1.93 1.68 1.64 | -0.01 0.00 0.00 | 0.00 0.00 | -1.37 -1.37", "O6 | -2.90 -0.68 -0.43 | 0.00 0.00 -0.01 | 0.00 0.00 | -1.39 -1.39", "O7 | -0.67 1.31 1.47 | 0.00 0.00 -0.01 | 0.00 0.00 | -1.36 -1.37", "O8 | 1.58 1.66 -0.88 | 0.00 0.02 0.00 | 0.00 0.00 | -1.38 -1.38", "Zr1 | -2.43 0.38 -2.30 | 0.01 -0.01 -0.01 | 0.00 0.00 | 2.72 2.71", "Hf1 | -2.11 -2.37 0.38 | 0.01 0.01 0.00 | 0.00 0.00 | 2.77 2.77", "O9 | -1.49 -1.33 -2.94 | 0.01 -0.01 0.00 | 0.00 0.00 | -1.37 -1.38", "Zr2 | 0.28 -2.34 -2.27 | 0.02 -0.05 0.01 | 0.00 0.14 | 2.74 2.65", "Hf2 | 3.24 -2.35 0.32 | 0.02 0.01 0.01 | 0.00 0.02 | 2.77 2.76", "O10 | 1.61 -3.31 -0.95 | 0.07 0.16 0.10 | 0.00 0.05 | -1.39 -1.43", "Hf3 | 0.59 -4.69 0.33 | 0.01 0.03 -0.03 | 0.00 0.12 | 2.78 2.70", "O11 | 4.26 -3.70 -0.97 | 0.04 0.00 0.01 | 0.00 0.01 | -1.39 -1.40", "Zr3 | 2.89 -4.71 -2.23 | -0.10 0.01 0.06 | 0.00 0.39 | 2.74 2.46", "O12 | 1.12 -5.70 -2.97 | 0.01 -0.12 -0.14 | 0.00 0.03 | -1.37 -1.38", "O13 | 4.49 -3.70 -3.52 | 0.01 0.03 -0.02 | 0.00 0.01 | -1.39 -1.39", "Hf4 | 5.87 -4.71 0.30 | -0.01 0.01 -0.01 | 0.00 0.00 | 2.78 2.77", "O14 | 3.74 -6.39 -2.97 | -0.01 -0.01 0.01 | 0.00 0.01 | -1.36 -1.38"]}, "curves_in_HSE06": {"columns": "x | Q in u½Å | the cell's energy in eV above its own minimum, of Ga_Hf–H_i(0) | of Ga_Hf–H_i(-1). Brackets mark a point that the curve leaves out, as one charge's electrons are changing their state there or before it, and a dash one that wasn't obtained.", "points": ["-1.85 | -4.18 | 2.612 | (2.685)", "-1.37 | -3.09 | 1.406 | (1.508)", "-0.90 | -2.03 | 0.602 | (0.729)", "-0.43 | -0.98 | 0.140 | (0.285)", "0.00 | 0.00 | 0.000 | (0.146)", "0.25 | 0.56 | 0.046 | (0.154)", "0.50 | 1.13 | 0.185 | 0.109", "0.75 | 1.69 | 0.418 | 0.033", "1.00 | 2.26 | 0.745 | 0.000", "1.54 | 3.48 | 1.772 | 0.185", "1.95 | 4.41 | 2.869 | 0.618", "2.40 | 5.43 | 4.373 | 1.412", "2.87 | 6.49 | 6.267 | 2.610"]}, "host_crystal": {"primitive_cell_Å": ["0.0000 5.0511 0.0000", "-0.0077 0.0000 5.0781", "5.2654 0.0000 -0.0080"], "supercell_matrix": [[-2, 1, -1], [1, -2, -1], [-1, -2, 1]], "nearest_image_Å": 12.5, "means_over_directions_in_r²SCAN": {"optical_permittivity": 4.88, "static_permittivity": 23.6, "mean_longitudinal_optical_phonon_meV": 83}, "masses_of_one_band_and_valley_in_HSE06": {"electron": {"density_of_states": 1.8, "harmonic_mean": 1.8}, "hole": {"density_of_states": 2.5, "harmonic_mean": 1.7}}}, "notes_on_the_results": {"notes_with_values_in_HSE06_unless_they_name_another_method": ["This Ga_Hf–H_i(-1) lies 0.27 eV above the lowest that was found at that charge, and so is metastable. The level between the two charges' lowest states is at 5.22 eV from the valence band's edge.", "Ga_Hf–H_i(-1) is never the lowest charge (a negative U), by at least 0.90 eV: 0 and -2 are equal at 4.31 eV from the valence band's edge.", "In r²SCAN a carrier spread over the cell on relaxing, so there are no values.", "With no defect, this host traps electrons in HSE06, and this level is little deeper than that, if at all. "]}, "run_times": ["HSE06 relaxation and search for lower electronic states in our DFT code, 4 runs (145 atoms): 28 to 63 s each on one H100.", "HSE06 in our DFT code: both charges' relaxations, the points of both curves, and the searches for lower electronic states (145 atoms): 254 s on one H100.", "HSE06 relaxation of the perfect supercell, and band edges in the primitive cell, in our DFT code (144 atoms): 24 s on one H200.", "HSE06 electron–phonon couplings with the band edges in our DFT code (145 atoms): 109 s on one H100.", "DD-r²SCAN in our DFT code: both charges' relaxations, the points of both curves, and the searches for lower electronic states (145 atoms): 320 s on one H100.", "DD-r²SCAN relaxation of the perfect supercell, and band edges in the primitive cell, in our DFT code (144 atoms): 24 s on one H200.", "HISS in our DFT code: both charges' relaxations, the points of both curves, and the searches for lower electronic states (145 atoms): 304 s on one H100.", "HISS relaxation of the perfect supercell, and band edges in the primitive cell, in our DFT code (144 atoms): 34 s on one H200.", "r²SCAN in our DFT code: both charges' relaxations, the points of both curves, and the searches for lower electronic states (145 atoms): 984 s on 32 vCPUs (AMD EPYC 9755).", "r²SCAN relaxation of the perfect supercell, and band edges in the primitive cell, in our DFT code (144 atoms): 17 s on 32 vCPUs (AMD EPYC)."]}